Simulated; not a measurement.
{"formula": "C10H20F2N2O2Si2", "space_group": "P2_1/c", "property": "band gap", "method": {"name": "HSE06, without phonons or spin–orbit coupling, but for the values that name the coupling", "program": "dft", "known_error": "In our tests on crystals of molecules or rare-gas atoms, HSE06's gap was 2 to 4.6 eV narrower than our G₀W₀'s and 3.8 narrower than one measured band gap, though 0.3 above one edge of absorption."}, "notes": ["HSE06's band edges were sought on its k-mesh, at points where the ground state's bands lie at or near their edges, and where its own levels pointed to a narrower gap. So a place that symmetry doesn't fix is usually taken from those bands, and is only rough.", "Coordinates of k are in the reciprocal axes of the conventional cell."], "caution": "The crystal's structure or ground state is in some doubt; see the notes after the results.", "structure": {"cell": {"a": 6.97, "b": 9.552, "c": 10.264, "beta": 88.34}, "sites": [["N", "4e", 0.0174, 0.0594, 0.1231], ["H", "4e", 0.0615, 0.2469, 0.2218], ["H", "4e", 0.1294, 0.0879, 0.5469], ["H", "4e", 0.1386, 0.096, 0.3039], ["H", "4e", 0.2167, 0.1731, 0.0116], ["H", "4e", 0.325, 0.4952, -0.0332], ["H", "4e", 0.363, 0.666, 0.7619], ["H", "4e", 0.3064, 0.0168, 0.079], ["H", "4e", 0.3621, 0.1026, 0.6107], ["H", "4e", 0.4681, 0.697, 0.6065], ["H", "4e", 0.5322, 0.6988, 0.2414], ["Si", "4e", 0.2122, 0.631, 0.1577], ["C", "4e", 0.0241, 0.1377, 0.2442], ["C", "4e", 0.1528, 0.5095, 0.4073], ["C", "4e", 0.1813, 0.0636, 0.0338], ["C", "4e", 0.2638, 0.468, 0.0627], ["C", "4e", 0.4135, 0.7484, 0.695], ["O", "4e", 0.2923, 0.5208, 0.3285], ["F", "4e", 0.1203, 0.7264, 0.0365]], "relaxed_in": "r²SCAN+rVV10", "starting_structure": "a measured one from the Crystallography Open Database"}, "values": {"band_gap_eV": 6.25, "gap_type": "indirect", "valence_top_at": "near k = (0.11, 0.03, 0.5)", "conduction_bottom_at": "zone-boundary point k = (0.5, 0, 0)", "least_direct_gap_eV": 6.32, "least_direct_gap_at": "near k = (0.22, 0, 0.34)", "band_gap_with_spin_orbit_eV": 6.25}, "ground_state": {"method": "r²SCAN+rVV10", "program": "dft", "energy_above_hull_meV_per_atom": 235, "band_gap_eV": 5.15, "magnetic_order": "none"}, "notes_on_the_results": {"notes": ["Spin–orbit coupling doesn't change the gap in r²SCAN on this structure, and so is taken not to change HSE06's.", "The remaining notes are on the crystal's structure and ground state.", "The crystal's relaxation moved far from the starting structure.", "Its volume ends 8% smaller and its cell's b ends 8% shorter than in the measured structure from which it began. The calculation leaves out thermal and zero-point expansion."]}, "run_times": {"this_property": ["HSE06 single point with band energies (76 atoms, 12 k-points, bands at 8 k-points): 47 s on 32 vCPUs (Intel Xeon).", "r²SCAN single point, 2 runs (76 atoms): 12 s (16 k-points) and 24 s (60 k-points) on 16 vCPUs (Intel Xeon).", "r²SCAN single point with band energies, 3 runs (76 atoms, 16 k-points): from 24 s (bands at 39 k-points) to 42 s (bands at 48 k-points) on 16 vCPUs (Intel Xeon), summing to 1.7 min.", "r²SCAN+SOC single point with band energies (76 atoms, 16 k-points, with a search for the band edges over many further k-points): 80 s on 16 vCPUs (Intel Xeon).", "Together these used 83 vCPU-minutes.", "Of these, the runs added for a study of the band edges with spin–orbit coupling (methods run: r²SCAN, r²SCAN+SOC) used 58 vCPU-minutes.", "A calculation may also rest on runs that weren't added for it."]}}